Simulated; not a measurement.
{"formula": "BaSeO3", "space_group": "R3c", "property": "effective masses", "method": {"name": "r²SCAN without spin–orbit coupling or phonons, as the bare bands' conductivity masses, averaged over each edge's carriers at 300 K", "program": "The DFT code and BoltzTraP2 26.3.1", "known_error": "In our tests against HSE06 with spin–orbit coupling, r²SCAN's mean masses were 8% off for the electrons of 12 semiconductors and 13% off for the holes of nine, which were mostly too light."}, "notes": ["A carrier's mass is the harmonic mean over directions.", "The distance to the next band is the least at one k-point, among the states within 0.1 eV of the edge.", "The remaining notes are on the crystal's structure and ground state.", "The gap in r²SCAN is typically 20 to 30% too narrow, by our tests."], "caution": "The crystal's structure or ground state is in some doubt; see the notes after the results.", "structure": {"cell": {"a": 6.25, "c": 14.504}, "sites": [["Ba", "6a", 0, 0, 0], ["Se", "6a", 0, 0, 0.2556], ["O", "18b", 0.0636, 0.4634, 0.4769]], "relaxed_in": "r²SCAN", "starting_structure": "a calculated one from the Alexandria database"}, "values": {"electron_mass_mₑ": 0.97, "electron_masses_by_direction_mₑ": {"in the ab plane": 1.0, "along c": 0.89}, "electron_density_of_states_mass_mₑ": 1.6, "effective_density_of_conduction_states_at_300_K_per_cm3": 4.9e+19, "conduction_bottom_at": "Γ", "distance_to_the_next_conduction_band_eV": 0.0, "hole_mass_mₑ": 1.2, "hole_masses_by_direction_mₑ": {"in the ab plane": 1.3, "along c": 0.97}, "hole_density_of_states_mass_mₑ": 1.1, "effective_density_of_valence_states_at_300_K_per_cm3": 2.9e+19, "valence_top_at": "Γ", "distance_to_the_next_valence_band_eV": 0.85}, "ground_state": {"method": "r²SCAN", "program": "dft", "energy_above_hull_meV_per_atom": 80, "magnetic_order": "none"}, "notes_on_the_results": {"notes": ["Two bands meet at the conduction bottom, to within 5 meV.", "The remaining notes are on the crystal's structure and ground state.", "The crystal's relaxation moved far from the starting structure.", "The crystal lies 80 meV per atom above another structure of this formula, one from the Materials Project in space group P2_1/m."]}, "run_times": {"this_property": ["r²SCAN single point with band energies, 2 runs (10 atoms, 4×4×4 k-mesh): 13 s (bands at 44 k-points) and 25 s (bands at 133 k-points) on 4 vCPUs (Intel Xeon).", "r²SCAN single point with band energies, 3 runs (10 atoms, 4×4×4 k-mesh): from 12 s (bands at 162 k-points) to 16 s (bands at 320 k-points) on 16 vCPUs (Intel Xeon), summing to 40 s.", "BoltzTraP2, band interpolation and Boltzmann transport (10 atoms, 3 bands, 319 irreducible k-points): 4 s on 4 vCPUs (Intel Xeon).", "Together these used 13 vCPU-minutes."]}}